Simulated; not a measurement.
{"formula": "Cu2ZnGeTeS3", "space_group": "Cm", "property": "second-order optical susceptibility", "method": {"name": "r²SCAN perturbation theory to third order, for the electrons at low frequency with the ions held", "program": "The DFT code, with our own scripts for the figures over directions", "known_error": "The error of these figures isn't known, since our tests against measurement counted no such run."}, "notes": ["The response has local fields but no excitons, and keeps r²SCAN's own gap, which is about 0.4 eV on its k-mesh, though a mesh can miss the band edges.", "Copper's filled 3d levels lie too high in r²SCAN, which often makes the gap far too narrow, so the electrons' response may be several times too large.", "The values leave out spin–orbit coupling.", "The remaining notes are on the crystal's structure and ground state.", "r²SCAN puts Cu's and Ag's filled d levels too high, so such a compound's gap is typically 0.6 to 1.1 eV too narrow, and can close."], "caution": "Some of these results are doubtful; see the notes after them.", "values": {"powder_d_pm_per_V": null, "largest_d_with_pump_and_harmonic_polarised_alike_pm_per_V": null}, "structure": {"cell": {"a": 7.785, "b": 7.657, "c": 6.694, "beta": 124.89}, "sites": [["Cu", "4b", 0, 0.2198, 0], ["Zn", "2a", 0.4911, 0, 0.457], ["Ge", "2a", 0.9678, 0, 0.4671], ["Te", "2a", 0.3682, 0, 0.7469], ["S", "2a", 0.8589, 0, 0.7168], ["S", "4b", 0.3564, 0.2598, 0.2177]], "relaxed_in": "r²SCAN", "starting_structure": "a calculated one from the Open Quantum Materials Database"}, "ground_state": {"method": "r²SCAN", "program": "dft", "energy_above_hull_meV_per_atom": 52, "magnetic_order": "none"}, "notes_on_the_results": {"notes": ["This run failed a check, so its figures are only in these notes, as calculated, and aren't given as values. In r²SCAN the least direct gap is only 0.44 eV, under our limit of 0.7 eV, below which a response of third order depends strongly on the gap, and may not be converged.", "d = χ⁽²⁾/2 in pm/V, with x along a, y along b and z normal to both: d₃₁ = +146, d₃₂ = −62.1, d₃₃ = +45.2, d₁₂ = +34.4, d₁₃ = +18.1, d₁₁ = −1.13, and symmetry gives the rest.", "Kurtz and Perry's root mean square over orientations, as for a powder, is 105 pm/V. With the pump and its harmonic polarised alike, d reaches 194 pm/V, at θ = 51° from z and φ = 0° from x.", "The electrons' refractive index at low frequency is 3.046 for light polarised along b; 3.052 at θ = 82° from z and φ = 0° from x; 3.239 at θ = 8° from z and φ = 180° from x (x lies along a, and z is normal to a and b). Miller's ratio, the powder's d over the cube of the mean susceptibility of 8.70, is 0.159 pm/V. The run bounds its own numerical error at 0.34 pm/V in an entry of d."]}, "run_times": {"this_property": ["r²SCAN DFPT Raman tensors and χ⁽²⁾ with their ground state (8 atoms, 100 k-points, 384-point k-mesh for the density and further k-points of its own for the field's response): 25 min on 16 vCPUs (AMD EPYC)."]}}